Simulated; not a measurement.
{"formula": "Rb3YTa2O8", "space_group": "P-3m1", "property": "band gap", "method": {"name": "HSE06, without phonons or spin–orbit coupling, but for the values that name the coupling", "program": "dft"}, "notes": ["The change that spin–orbit coupling makes to the gap is from HSE06 made self-consistent with it."], "values": {"band_gap_eV": 5.89, "gap_type": "indirect", "valence_top_at": "M", "conduction_bottom_at": "Γ", "least_direct_gap_eV": 5.97, "least_direct_gap_at": "Γ", "band_gap_with_spin_orbit_eV": 5.89, "least_direct_gap_with_spin_orbit_eV": 5.94}, "structure": {"cell": {"a": 6.193, "c": 7.914}, "sites": [["Rb", "1a", 0, 0, 0], ["Rb", "2d", "1/3", "2/3", 0.3153], ["Y", "1b", 0, 0, 0.5], ["Ta", "2d", "1/3", "2/3", 0.7541], ["O", "2d", "1/3", "2/3", 0.9814], ["O", "6i", 0.1702, 0.8298, 0.6702]], "relaxed_in": "r²SCAN", "starting_structure": "a calculated one from the Alexandria database"}, "ground_state": {"method": "r²SCAN", "program": "dft", "energy_above_hull_meV_per_atom": 19, "band_gap_eV": 5.0, "band_gap_with_spin_orbit_eV": 4.99, "magnetic_order": "none"}, "notes_on_the_results": {"on_the_method": {"known_error": "In our tests on 35 oxides of early transition metals to which it gave over 4 eV, HSE06's gap was always wider than the measured one, mostly an edge of absorption, by 1.0 eV on average."}}, "run_times": {"this_property": ["HSE06 single point with band energies, 2 runs (14 atoms, 18 k-points): 14 s (bands at 1 k-point) and 20 s (bands at 2 k-points) on 16 vCPUs (Intel Xeon).", "HSE06+SOC single point with band energies (14 atoms, 18 k-points, bands at 1 k-point): 87 s on 16 vCPUs (Intel Xeon).", "Together these used 32 vCPU-minutes."]}}